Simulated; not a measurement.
{"material": "amorphous SiO₂/largely crystalline HfO₂ with an oxide layer of 75% Ba and 25% Rb", "family": "dipole layers between amorphous silica and largely crystalline hafnia", "design": {"dopant": "Ba", "codopant": "Rb", "share": 25}, "added_cations_1e14_per_cm2": {"Ba": 5.44, "Rb": 1.81}, "method": "Learned potentials made this structure. NEP89 quenched the two films, and PET-MAD relaxed them, and then, with every mass set to 25 u, melted the middle of the stack at 5000 K, held it at 3200 K for 4.5 ps, cooled it to 1400 K in 9 ps and then to 100 K, and relaxed it. r²SCAN at 500 eV (PAW, Γ point, dipole correction) then relaxed it for up to 12 steps, towards 0.12 eV/Å. Atoms tagged 0 stayed where the potentials put them, and those tagged 2 moved as one body. The undoped stacks' and crystalline oxides' values were calculated beforehand in the DFT code, with the same PAW files. A threshold shift is the vacuum step of a blank, which is the same stack with a layer of HfO₂, less this stack's.", "check_against_measurements": "This method missed its check: for six elements, differences between mean shifts were 0.32 V off, where 0.25 was allowed and predicting no change gives 0.44. That supports a large change's direction, and not its size. The other quantities are unchecked. No measured shift was compared for Ba. No measured shift was compared for Rb.", "limits": "There is no silicon channel, gate metal or fixed charge, and the layer was put at the interface by hand. The potentials have no explicit long-range electrostatics. PET-MAD's energies favour large dipoles more than r²SCAN's do, so it probably exaggerates differences between layers. The slab's free faces can set its gap. The melt's height is fixed by an assumed volume for each oxide, which the added thickness mostly repeats.", "note": "This is one small glass. Its step scatters from glass to glass by 0.6 to 1.2 V, depending on the layer, so only the mean of many is a prediction. A state's shares are as the DFT code divides it among the atoms, and another division would give other shares.", "zero_of_the_shifts": "The blank only adds HfO₂ to HfO₂, which should shift nothing, yet its vacuum step lies 0.26 ± 0.05 V from that of the stack with no layer, for an unknown cause. So the zero of these shifts is unsure by about that much, and those from the blank were mostly more negative than the measured ones.", "threshold_shift_of_all_cells_V": {"mean": -1.419, "standard_error": 0.091, "cells": 123, "mean_from_the_stack_with_no_layer": -1.155}, "r2SCAN": {"vacuum_step_hafnia_less_silica_eV": -1.837, "slab_gap_eV": 2.643, "highest_filled_state_shares": {"Si": 0.06, "O": 0.93, "Hf": 0.0, "Ba": 0.0, "Rb": 0.01}, "lowest_empty_state_shares": {"Si": 0.0, "O": 0.4, "Hf": 0.6, "Ba": 0.0, "Rb": 0.0}, "threshold_shift_V": -0.185, "largest_force_left_eV_per_angstrom": 0.163, "dopants": {"Ba": {"effective_coordination_number": 5.13, "oxygen_bond_angstrom": 2.667, "share_of_its_oxygens_on_Si": 0.54, "share_of_its_oxygens_on_Hf": 0.46}, "Rb": {"effective_coordination_number": 5.04, "oxygen_bond_angstrom": 2.931, "share_of_its_oxygens_on_Si": 1.0, "share_of_its_oxygens_on_Hf": 0.09}}, "Si_O_Si_bridges": 44, "oxygens_on_one_Si": 8, "O_O_bonds": 0}, "structure_from_the_learned_potentials": {"cell_angstrom": [10.5, 10.5, 30.0], "elements": "Si O Si O Si O Si Si O O O Si O Si O O O Si O O O O Si O Si O O O O Si O O O O O O Si Si Si Si Si O O O O O Si O O O O O O O O O Si O O O Si Si O O O Si O Si O O Si Si O O Hf Hf O O Hf O Hf O O O O Hf Hf O Hf O Hf O O Hf O O O O O Hf O Hf O O O O Hf O O O O Hf O O Hf O O Hf Hf O O Hf O Hf Hf O Hf O O O Hf O O O Hf O O O O O O Hf Hf O Ba Ba Rb O O Ba O Ba O O Rb Ba O Ba O", "tags": "010100001111110111111101100110010010111010000111100000100001010011010010121221122121122112221112211121211111221211112211122212121221221222121222111111111111111", "positions_angstrom": [[3.743, 9.258, 7.425], [3.254, 2.953, 13.376], [0.996, 9.025, 6.584], [3.67, 1.425, 10.764], [5.669, 6.847, 7.591], [3.729, 0.395, 7.639], [1.188, 6.043, 6.264], [9.689, 3.949, 6.033], [8.631, 8.864, 12.33], [1.716, 10.219, 10.305], [4.658, 5.187, 13.411], [8.717, 1.621, 9.479], [1.429, 7.646, 10.517], [1.472, 4.195, 10.988], [6.398, 7.084, 9.016], [8.143, 6.792, 13.99], [0.345, 4.737, 14.948], [8.574, 7.218, 12.53], [0.262, 4.667, 10.08], [8.9, 0.488, 10.698], [4.941, 1.484, 15.723], [1.054, 3.001, 12.007], [3.985, 4.706, 6.386], [5.871, 2.759, 13.568], [1.84, 2.189, 13.203], [5.349, 4.508, 5.46], [6.988, 3.467, 7.294], [8.708, 3.026, 10.136], [2.122, 0.65, 12.715], [10.188, 5.199, 8.699], [9.614, 4.097, 7.66], [10.05, 6.666, 12.115], [8.946, 6.193, 8.983], [3.477, 3.138, 6.624], [1.752, 7.695, 13.276], [4.702, 2.614, 8.706], [5.898, 1.324, 14.427], [5.36, 9.567, 12.348], [4.038, 2.854, 10.16], [4.295, 1.884, 7.321], [4.668, 3.66, 12.973], [2.595, 9.152, 6.276], [4.532, 5.652, 7.636], [8.241, 4.316, 5.328], [0.747, 9.041, 8.195], [2.69, 3.758, 9.998], [1.135, 6.975, 12.019], [8.305, 8.641, 9.75], [1.936, 5.516, 11.828], [8.18, 1.117, 6.289], [0.695, 7.567, 5.917], [9.844, 1.242, 8.299], [0.072, 10.287, 6.096], [0.232, 5.026, 5.447], [3.913, 9.484, 11.544], [2.716, 5.594, 5.861], [6.854, 4.629, 6.142], [5.634, 1.477, 6.509], [7.288, 1.22, 8.7], [4.885, 3.67, 11.293], [9.772, 1.103, 6.647], [8.076, 9.663, 11.003], [5.046, 8.304, 7.089], [3.22, 8.6, 8.818], [7.606, 6.634, 11.289], [7.872, 7.09, 9.736], [6.85, 6.189, 6.652], [1.714, 8.843, 9.469], [0.929, 5.877, 7.875], [10.278, 2.436, 5.849], [2.845, 0.184, 11.349], [7.044, 1.832, 7.204], [9.566, 4.9, 21.052], [3.078, 3.07, 22.66], [8.12, 10.232, 20.422], [1.829, 6.562, 24.246], [5.932, 4.817, 24.67], [9.382, 10.162, 18.821], [3.057, 10.283, 20.486], [0.682, 4.813, 24.672], [1.829, 3.064, 24.246], [3.928, 10.049, 18.774], [8.327, 3.064, 22.66], [7.266, 4.515, 19.966], [1.009, 1.986, 14.547], [9.741, 8.312, 23.142], [7.079, 3.065, 24.246], [6.45, 6.913, 19.644], [3.509, 3.049, 20.45], [0.685, 8.313, 24.666], [4.491, 8.316, 23.142], [5.606, 10.066, 22.856], [4.435, 4.898, 21.032], [5.604, 5.086, 18.862], [1.268, 9.738, 19.675], [0.684, 1.315, 24.669], [8.326, 6.568, 22.659], [4.357, 1.288, 21.08], [9.357, 6.449, 18.872], [5.142, 8.418, 18.764], [3.125, 4.818, 24.618], [8.157, 6.449, 20.503], [0.355, 6.561, 22.856], [7.305, 1.565, 19.989], [6.354, 5.111, 17.113], [0.408, 8.087, 17.028], [0.353, 1.142, 19.142], [4.041, 6.493, 18.793], [0.357, 3.065, 22.856], [3.076, 10.064, 22.658], [0.945, 1.439, 17.315], [9.742, 4.813, 23.143], [2.036, 4.53, 20.323], [1.263, 6.909, 19.747], [0.332, 3.154, 16.136], [3.947, 8.326, 20.868], [8.376, 1.318, 24.618], [1.828, 10.063, 24.243], [0.0, 8.318, 18.878], [6.685, 9.508, 19.368], [4.987, 8.423, 16.854], [9.742, 1.315, 23.142], [5.934, 1.315, 24.671], [7.078, 6.565, 24.245], [8.461, 3.011, 20.582], [3.126, 8.315, 24.616], [3.051, 6.423, 20.524], [3.126, 1.316, 24.611], [9.14, 8.295, 20.837], [8.373, 4.816, 24.614], [4.491, 4.816, 23.143], [2.056, 1.649, 20.081], [8.377, 8.315, 24.618], [8.326, 10.066, 22.661], [0.384, 4.964, 19.316], [5.605, 3.065, 22.857], [3.076, 6.565, 22.659], [5.934, 8.318, 24.669], [9.643, 1.237, 21.045], [0.353, 10.064, 22.856], [9.946, 3.058, 19.205], [4.494, 1.315, 23.14], [7.08, 10.065, 24.247], [5.605, 6.567, 22.855], [6.885, 1.945, 17.326], [3.113, 0.004, 16.338], [8.663, 3.271, 12.792], [5.156, 0.207, 13.464], [5.566, 8.096, 12.891], [8.804, 5.751, 16.296], [7.389, 0.986, 14.83], [5.74, 6.83, 15.029], [4.621, 3.319, 18.861], [0.96, 4.611, 17.5], [9.724, 10.049, 14.709], [4.462, 6.576, 11.19], [8.959, 3.176, 16.39], [1.917, 6.43, 15.541], [6.5, 9.97, 11.252]]}, "structure_after_r2SCAN": {"cell_angstrom": [10.5, 10.5, 30.0], "elements": "Si O Si O Si O Si Si O O O Si O Si O O O Si O O O O Si O Si O O O O Si O O O O O O Si Si Si Si Si O O O O O Si O O O O O O O O O Si O O O Si Si O O O Si O Si O O Si Si O O Hf Hf O O Hf O Hf O O O O Hf Hf O Hf O Hf O O Hf O O O O O Hf O Hf O O O O Hf O O O O Hf O O Hf O O Hf Hf O O Hf O Hf Hf O Hf O O O Hf O O O Hf O O O O O O Hf Hf O Ba Ba Rb O O Ba O Ba O O Rb Ba O Ba O", "tags": "010100001111110111111101100110010010111010000111100000100001010011010010121221122121122112221112211121211111221211112211122212121221221222121222111111111111111", "positions_angstrom": [[3.743, 9.258, 7.425], [3.453, 2.963, 13.389], [0.996, 9.025, 6.584], [3.733, 1.482, 10.803], [5.669, 6.847, 7.591], [3.729, 0.395, 7.639], [1.188, 6.043, 6.264], [9.689, 3.949, 6.033], [8.835, 8.816, 12.286], [1.826, 10.2, 10.356], [4.77, 5.251, 13.423], [8.716, 1.627, 9.483], [1.352, 7.635, 10.401], [1.557, 4.241, 10.918], [6.398, 7.084, 9.016], [8.356, 6.721, 13.942], [0.992, 4.909, 14.823], [8.711, 7.182, 12.479], [0.287, 4.676, 10.078], [8.916, 0.489, 10.696], [5.603, 1.854, 15.772], [1.225, 3.071, 11.984], [3.985, 4.706, 6.386], [6.103, 2.888, 13.372], [1.997, 2.279, 13.194], [5.349, 4.508, 5.46], [6.988, 3.467, 7.294], [8.718, 3.036, 10.118], [2.188, 0.714, 12.738], [10.188, 5.199, 8.699], [9.614, 4.097, 7.66], [10.128, 6.536, 12.031], [8.946, 6.193, 8.983], [3.477, 3.138, 6.624], [1.776, 7.814, 13.078], [4.702, 2.614, 8.706], [6.341, 1.576, 14.369], [5.464, 9.628, 12.593], [4.058, 2.899, 10.143], [4.295, 1.884, 7.321], [4.811, 3.737, 12.918], [2.595, 9.152, 6.276], [4.532, 5.652, 7.636], [8.241, 4.316, 5.328], [0.747, 9.041, 8.195], [2.705, 3.759, 9.889], [1.177, 6.975, 11.896], [8.297, 8.66, 9.736], [2.074, 5.574, 11.719], [8.18, 1.117, 6.289], [0.695, 7.567, 5.917], [9.844, 1.242, 8.299], [0.072, 10.287, 6.096], [0.232, 5.026, 5.447], [4.046, 9.595, 11.721], [2.716, 5.594, 5.861], [6.854, 4.629, 6.142], [5.634, 1.477, 6.509], [7.288, 1.22, 8.7], [4.882, 3.79, 11.237], [9.772, 1.103, 6.647], [8.151, 9.642, 11.034], [5.046, 8.304, 7.089], [3.22, 8.6, 8.818], [7.633, 6.678, 11.293], [7.881, 7.108, 9.72], [6.85, 6.189, 6.652], [1.726, 8.868, 9.456], [0.929, 5.877, 7.875], [10.278, 2.436, 5.849], [2.939, 0.223, 11.396], [7.044, 1.832, 7.204], [10.968, 5.292, 20.864], [4.464, 3.442, 22.483], [9.508, 10.6, 20.269], [3.215, 6.934, 24.069], [7.318, 5.188, 24.493], [10.761, 10.502, 18.676], [4.478, 10.63, 20.284], [2.068, 5.184, 24.496], [3.216, 3.436, 24.069], [5.35, 10.382, 18.572], [9.713, 3.435, 22.483], [8.638, 4.896, 19.87], [1.146, 2.146, 14.522], [11.127, 8.684, 22.965], [8.465, 3.436, 24.07], [7.859, 7.257, 19.462], [4.821, 3.399, 20.309], [2.071, 8.684, 24.489], [5.878, 8.688, 22.965], [6.992, 10.438, 22.68], [5.792, 5.269, 20.862], [6.933, 5.404, 18.834], [2.7, 10.104, 19.417], [2.07, 1.686, 24.492], [9.712, 6.939, 22.482], [5.735, 1.646, 20.909], [10.716, 6.849, 18.665], [6.576, 8.744, 18.594], [4.511, 5.189, 24.441], [9.569, 6.831, 20.334], [1.741, 6.932, 22.68], [8.693, 1.926, 19.844], [7.485, 5.336, 17.024], [1.885, 8.548, 16.858], [1.713, 1.494, 19.001], [5.415, 6.854, 18.642], [1.743, 3.436, 22.679], [4.462, 10.435, 22.481], [2.163, 1.824, 17.151], [11.128, 5.184, 22.966], [3.41, 4.909, 20.066], [2.63, 7.284, 19.56], [1.144, 3.419, 16.132], [5.334, 8.687, 20.716], [9.762, 1.69, 24.441], [3.214, 10.434, 24.066], [1.388, 8.692, 18.682], [8.083, 9.869, 19.226], [6.595, 8.696, 16.708], [11.128, 1.687, 22.965], [7.32, 1.686, 24.494], [8.464, 6.937, 24.068], [9.85, 3.384, 20.386], [4.512, 8.686, 24.44], [4.396, 6.8, 20.349], [4.512, 1.688, 24.434], [10.546, 8.664, 20.7], [9.759, 5.187, 24.438], [5.878, 5.187, 22.966], [3.439, 1.98, 19.9], [9.763, 8.687, 24.441], [9.712, 10.438, 22.484], [1.742, 5.355, 19.074], [6.992, 3.437, 22.681], [4.463, 6.937, 22.482], [7.321, 8.689, 24.492], [11.033, 1.601, 20.876], [1.739, 10.435, 22.679], [11.395, 3.432, 19.088], [5.88, 1.686, 22.964], [8.466, 10.436, 24.07], [6.991, 6.938, 22.678], [7.708, 2.056, 17.272], [4.008, 0.043, 16.283], [8.905, 3.46, 12.723], [5.441, 0.332, 13.667], [5.495, 8.18, 13.244], [9.704, 6.121, 16.168], [7.885, 1.298, 14.538], [6.212, 6.691, 15.218], [5.986, 3.616, 18.77], [2.117, 4.982, 17.219], [10.186, 10.237, 14.34], [4.602, 6.739, 11.273], [9.853, 3.493, 16.701], [2.702, 6.54, 15.054], [6.597, 9.853, 11.443]]}, "run_times": ["melt and quench of 2 cells with the learned potential PET-MAD, 64 runs (159 atoms): 1,761 to 6,635 s each on 4 vCPUs (AMD EPYC, Intel Xeon).", "r²SCAN relaxation, 123 runs (159 atoms): 126 to 4,817 s each on 16 vCPUs (AMD EPYC, Intel Xeon).", "HSE06 single point, 4 runs (159 atoms): 655 to 1,001 s each on 16 vCPUs (Intel Xeon)."]}